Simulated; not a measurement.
{"material": "amorphous Ti₀.₆Ta₀.₄O₁.₈₉N₀.₂₁ on GaN", "family": "amorphous insulators on GaN and silicon carbide", "design": {"channel": "GaN", "host": "Ti", "guest": "Ta", "share": 0.4, "nitrogen": 0.1}, "what": "one cell of amorphous Ti₀.₆Ta₀.₄O₁.₈₉N₀.₂₁", "formula": "Ta13Ti20N7O62", "method": "Quenched from the melt with the learned potential PET-MAD, which also gave the vibrations, and relaxed with its cell in r²SCAN (our DFT code). The gap with vibrations is from one snapshot, so its difference from the gap at rest is noisy. A gap is at Γ. It passes over one filled level for every 20 anions, and up to as many empty ones that are spread over fewer than ten atoms. The optical permittivity is from r²SCAN in VASP.", "check_against_measurements": {"summary": "Barriers for holes were compared with 18 photoemission values from three groups, mostly of simple oxides on GaN. A change of insulator within one group's values was 0.63 eV off, against 1.03 eV for predicting no change, but among the metal oxides alone it was hardly better than predicting no change. Barriers for electrons failed the same check (1.6 eV off, no better than no change), and oxynitrides, the interface's own dipole and the other properties are unchecked.", "properties": {"barrier for holes": {"bar": "missed, with an error in a change of 0.63 eV, where 0.5 was allowed and predicting no change gives 1.03", "least_change_taken_as_resolved": "0.65 eV"}}, "failed": {"barrier for electrons": "an error in a change of 1.63 eV, against a bar of 0.50 and 1.60 for predicting no change"}}, "known_limit": "Against 12 measured cases on GaN and SiC, ten of this method's conduction edges were within about 0.8 eV, as often high as low. MgO's was about 3 eV too low, and that of an oxide of Al and Ti 1.5 eV too high. So a change in the barrier for electrons between insulators was no better than predicting none.", "caveats": ["By our own rule, a cell is partly crystallised if its cations' strongest Bragg peak is over half a perfect crystal's. Glassy ones have 0.15 to 0.4 of it, and some lie between.", "The hybrid's gaps of these glasses can miss those of real films by about 2 eV either way. Silica's is 9.9 eV against a measured 8.9 (Afanas'ev and Stesmans, 2000), and MgO's barriers on GaN are 2.3 eV for holes and 0.1 for electrons, against a measured 1.2 and 2.8 (Supardan and colleagues, 2019)."], "quench_ps": 14.7, "partly_crystallised": false, "density_g_cm3": 4.966, "optical_permittivity_zz": 4.588, "gap_ev": {"r2scan": 3.085, "hse06": 4.125, "dielectric_dependent_pbe0": 4.602, "dielectric_dependent_pbe0_with_vibrations": 4.592}, "cations": {"Ta": {"anions_around": 5.615, "median_bond_angstrom": 1.974}, "Ti": {"anions_around": 5.1, "median_bond_angstrom": 1.918}}, "largest_force_left_ev_angstrom": 0.03, "structure_from_learned_potential": {"lattice_angstrom": [[11.421, 0.0, 0.0], [0.0, 11.421, 0.0], [0.0, 0.0, 11.421]], "sites_fractional": [["O", 0.5055, 0.405, 0.9013], ["O", 0.7218, 0.0042, 0.7347], ["O", 0.0563, 0.6657, 0.1938], ["N", 0.2457, 0.3718, 0.4269], ["Ti", 0.3916, 0.3816, 0.0355], ["O", 0.9231, 0.5664, 0.6302], ["N", 0.5804, 0.2249, 0.7536], ["O", 0.2457, 0.527, 0.81], ["O", 0.3028, 0.7336, 0.0392], ["Ti", 0.7566, 0.8319, 0.1798], ["Ta", 0.8059, 0.108, 0.2947], ["Ta", 0.1971, 0.3531, 0.7903], ["O", 0.1298, 0.4377, 0.6383], ["O", 0.7766, 0.856, 0.0057], ["Ta", 0.4532, 0.6813, 0.0756], ["O", 0.8656, 0.7089, 0.8187], ["O", 0.6055, 0.0588, 0.957], ["Ta", 0.8184, 0.6911, 0.6633], ["Ti", 0.9679, 0.5587, 0.0993], ["O", 0.0723, 0.8261, 0.394], ["O", 0.4594, 0.2565, 0.328], ["O", 0.0168, 0.9241, 0.0926], ["O", 0.6997, 0.5376, 0.8999], ["O", 0.4193, 0.6589, 0.7505], ["Ti", 0.4703, 0.2659, 0.6339], ["O", 0.4249, 0.9404, 0.3789], ["Ta", 0.7337, 0.6904, 0.9356], ["Ti", 0.6206, 0.291, 0.3405], ["O", 0.5583, 0.7358, 0.9611], ["O", 0.4259, 0.5431, 0.5112], ["O", 0.8206, 0.832, 0.5838], ["O", 0.6877, 0.6814, 0.1344], ["N", 0.5145, 0.7996, 0.542], ["O", 0.2988, 0.3765, 0.171], ["Ti", 0.3257, 0.9782, 0.2499], ["Ta", 0.6516, 0.3698, 0.8202], ["O", 0.5686, 0.4659, 0.697], ["Ta", 0.5202, 0.7818, 0.7054], ["Ti", 0.593, 0.0577, 0.7964], ["Ti", 0.6532, 0.5439, 0.2315], ["O", 0.226, 0.1958, 0.7549], ["O", 0.7415, 0.2201, 0.407], ["Ti", 0.0544, 0.8161, 0.2254], ["N", 0.3863, 0.1282, 0.5899], ["O", 0.1787, 0.9662, 0.7619], ["Ti", 0.7903, 0.3573, 0.1162], ["Ti", 0.9614, 0.4136, 0.667], ["Ta", 0.3047, 0.2796, 0.3015], ["Ti", 0.7712, 0.9868, 0.5699], ["O", 0.1116, 0.5387, 0.0181], ["O", 0.8535, 0.2417, 0.1882], ["O", 0.3767, 0.5486, 0.9745], ["O", 0.675, 0.4487, 0.3809], ["O", 0.2711, 0.9096, 0.5559], ["O", 0.8014, 0.0042, 0.1567], ["O", 0.5869, 0.6323, 0.3668], ["O", 0.8824, 0.6517, 0.0202], ["O", 0.2133, 0.6398, 0.5132], ["N", 0.3518, 0.3862, 0.6799], ["O", 0.13, 0.1213, 0.5462], ["O", 0.9496, 0.3219, 0.5426], ["O", 0.2093, 0.8814, 0.224], ["Ti", 0.5267, 0.7876, 0.359], ["Ta", 0.2684, 0.4777, 0.5463], ["O", 0.4426, 0.7605, 0.2237], ["Ti", 0.4154, 0.5052, 0.7984], ["O", 0.4687, 0.245, 0.0642], ["O", 0.5555, 0.3357, 0.5113], ["O", 0.8925, 0.0833, 0.5949], ["O", 0.9472, 0.9317, 0.8565], ["O", 0.2551, 0.1231, 0.2807], ["O", 0.1352, 0.7419, 0.8751], ["O", 0.6104, 0.0382, 0.5354], ["O", 0.6972, 0.6083, 0.5813], ["O", 0.8864, 0.8043, 0.2498], ["O", 0.6372, 0.1475, 0.2288], ["O", 0.7292, 0.306, 0.9602], ["O", 0.0498, 0.7931, 0.6436], ["O", 0.6712, 0.7415, 0.7645], ["O", 0.7894, 0.9897, 0.4066], ["Ta", 0.1586, 0.793, 0.5233], ["Ti", 0.9009, 0.2961, 0.9], ["O", 0.645, 0.8596, 0.2931], ["O", 0.4294, 0.0104, 0.1337], ["O", 0.9111, 0.1443, 0.9575], ["N", 0.0297, 0.3381, 0.8085], ["Ti", 0.2164, 0.6249, 0.9466], ["O", 0.5077, 0.5373, 0.1509], ["Ti", 0.2343, 0.0739, 0.6527], ["Ta", 0.4624, 0.9773, 0.5463], ["Ti", 0.5451, 0.1124, 0.0959], ["Ta", 0.5855, 0.5097, 0.5119], ["N", 0.4796, 0.9423, 0.731], ["O", 0.9269, 0.3991, 0.0199], ["O", 0.6437, 0.375, 0.1914], ["O", 0.8253, 0.502, 0.1907], ["Ta", 0.8975, 0.983, 0.0036], ["O", 0.9644, 0.133, 0.3518], ["O", 0.814, 0.3659, 0.7577], ["Ti", 0.0729, 0.8572, 0.7939], ["Ti", 0.9861, 0.1701, 0.503], ["O", 0.2764, 0.3373, 0.9376]]}, "structure_after_r2scan": {"lattice_angstrom": [[11.496, -0.296, -0.109], [-0.296, 11.283, 0.018], [-0.109, 0.018, 11.35]], "sites_fractional": [["O", 0.5147, 0.4159, 0.9049], ["O", 0.7296, 0.0134, 0.7456], ["O", 0.0493, 0.6664, 0.2119], ["N", 0.2422, 0.3799, 0.4218], ["Ti", 0.4011, 0.3863, 0.0401], ["O", 0.9083, 0.5465, 0.6472], ["N", 0.5757, 0.2253, 0.7578], ["O", 0.2435, 0.5202, 0.8044], ["O", 0.3202, 0.7441, 0.0134], ["Ti", 0.7595, 0.836, 0.1836], ["Ta", 0.797, 0.1147, 0.2988], ["Ta", 0.1975, 0.3365, 0.7875], ["O", 0.1288, 0.4185, 0.6365], ["O", 0.789, 0.8635, 0.0046], ["Ta", 0.4611, 0.6831, 0.063], ["O", 0.8841, 0.7348, 0.8167], ["O", 0.599, 0.0551, 0.9595], ["Ta", 0.8327, 0.6957, 0.6576], ["Ti", 0.9692, 0.5685, 0.1001], ["O", 0.0781, 0.834, 0.4134], ["O", 0.4518, 0.2639, 0.3259], ["O", 0.021, 0.9379, 0.1249], ["O", 0.7192, 0.5408, 0.8947], ["O", 0.4261, 0.6514, 0.7454], ["Ti", 0.4695, 0.2661, 0.6341], ["O", 0.4338, 0.9383, 0.3771], ["Ta", 0.7406, 0.6977, 0.9334], ["Ti", 0.6161, 0.2938, 0.3428], ["O", 0.5682, 0.7364, 0.9448], ["O", 0.4251, 0.5428, 0.5117], ["O", 0.8032, 0.8386, 0.5798], ["O", 0.6834, 0.6863, 0.1239], ["N", 0.5214, 0.7965, 0.5397], ["O", 0.2952, 0.3709, 0.1638], ["Ti", 0.324, 0.9786, 0.2568], ["Ta", 0.6544, 0.3725, 0.82], ["O", 0.5737, 0.4642, 0.6945], ["Ta", 0.5346, 0.7748, 0.7041], ["Ti", 0.5957, 0.0573, 0.798], ["Ti", 0.6523, 0.5443, 0.2275], ["O", 0.2085, 0.1725, 0.7526], ["O", 0.7354, 0.2266, 0.4104], ["Ti", 0.053, 0.8191, 0.246], ["N", 0.3861, 0.1235, 0.5927], ["O", 0.1287, 0.9253, 0.6845], ["Ti", 0.7858, 0.3637, 0.1171], ["Ti", 0.9608, 0.4014, 0.6699], ["Ta", 0.2977, 0.281, 0.3007], ["Ti", 0.7697, 0.9941, 0.5782], ["O", 0.1128, 0.5606, 0.019], ["O", 0.8489, 0.254, 0.197], ["O", 0.374, 0.5493, 0.9706], ["O", 0.6751, 0.4538, 0.3787], ["O", 0.2858, 0.9075, 0.5528], ["O", 0.802, 0.008, 0.1622], ["O", 0.5826, 0.6308, 0.3605], ["O", 0.8894, 0.6663, 0.0208], ["O", 0.2086, 0.6462, 0.5393], ["N", 0.35, 0.3799, 0.6788], ["O", 0.1455, 0.1309, 0.5214], ["O", 0.9421, 0.312, 0.5412], ["O", 0.2132, 0.8685, 0.232], ["Ti", 0.5243, 0.7878, 0.3544], ["Ta", 0.2665, 0.4807, 0.5489], ["O", 0.4452, 0.7519, 0.2149], ["Ti", 0.414, 0.4989, 0.7994], ["O", 0.4694, 0.2464, 0.0624], ["O", 0.5553, 0.3367, 0.5098], ["O", 0.9106, 0.0726, 0.5973], ["O", 0.9865, 0.9451, 0.8826], ["O", 0.2504, 0.1179, 0.285], ["O", 0.144, 0.743, 0.8483], ["O", 0.6094, 0.0491, 0.5503], ["O", 0.704, 0.6135, 0.5733], ["O", 0.8818, 0.8042, 0.264], ["O", 0.6304, 0.1465, 0.229], ["O", 0.7262, 0.3072, 0.9651], ["O", 0.0032, 0.7532, 0.6333], ["O", 0.6888, 0.7378, 0.7613], ["O", 0.7745, 0.9994, 0.4137], ["Ta", 0.1492, 0.7985, 0.552], ["Ti", 0.9014, 0.2996, 0.9068], ["O", 0.6443, 0.8607, 0.2883], ["O", 0.4187, 0.0097, 0.1337], ["O", 0.913, 0.1517, 0.9739], ["N", 0.032, 0.3349, 0.8181], ["Ti", 0.2215, 0.6284, 0.9326], ["O", 0.5054, 0.5315, 0.1381], ["Ti", 0.2275, 0.0653, 0.6343], ["Ta", 0.4634, 0.9729, 0.5514], ["Ti", 0.5382, 0.1116, 0.0945], ["Ta", 0.5848, 0.5141, 0.5084], ["N", 0.4867, 0.9307, 0.7329], ["O", 0.926, 0.4099, 0.026], ["O", 0.6391, 0.3762, 0.1896], ["O", 0.8174, 0.5151, 0.1875], ["Ta", 0.9119, 0.9898, 0.0194], ["O", 0.9587, 0.1333, 0.3499], ["O", 0.8148, 0.3505, 0.7632], ["Ti", 0.0356, 0.8292, 0.7893], ["Ti", 0.9933, 0.1681, 0.5001], ["O", 0.2899, 0.3343, 0.9279]]}, "run_times": ["r²SCAN and HSE06 on the channel's crystal in our DFT code (4 atoms): 11 s on 16 vCPUs (Intel Xeon).", "melt, quench and vibrations of the glass with PET-MAD, 6 runs (102 atoms): 1,533 to 1,703 s each on 4 vCPUs (AMD EPYC).", "r²SCAN relaxation of the glass in our DFT code, 6 runs (102 atoms): 271 to 496 s each on 16 vCPUs (AMD EPYC, Intel Xeon).", "levels of the glass in our DFT code, once with HSE06 and twice with dielectric-dependent PBE0, 6 runs (102 atoms): 257 to 975 s each on 16 vCPUs (AMD EPYC, Intel Xeon).", "melt and quench of the insulator on the channel with PET-MAD, 10 runs (285 atoms): 601 to 1,487 s each on 16 vCPUs (AMD EPYC, Intel Xeon).", "r²SCAN relaxation of the stack in our DFT code, 10 runs (375 atoms): 484 to 1,054 s each on 16 vCPUs (AMD EPYC, Intel Xeon)."]}